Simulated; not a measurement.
{"formula": "CoRu5Ga6", "space_group": "Immm", "property": "magnetic moments under pressure", "method": {"name": "r²SCAN, from cells of slightly less and more volume with the shape and atoms relaxed, at 0 K", "program": "dft", "known_error": "In our tests of r²SCAN on three strongly magnetic metals, the net moment's fall with pressure was within 12% of the measured one in two of them, but three times too small in YFe₂, and in 29 crystals whose d ln m/d ln V was 1 or more, another meta-GGA found no magnetic order in half, and typically differed by a factor of two in the rest."}, "notes": ["The remaining notes are on the crystal's structure and ground state.", "r²SCAN puts the magnetic metals Cr, Fe and Co too low in energy beside many of their compounds, so one that has been made can seem unstable, most of all where that element is among its competing phases.", "r²SCAN can give a metal moments that are too large, or that the real one lacks, and can choose the wrong order."], "caution": "Some of these results are doubtful; see the notes after them.", "values": {"log_moment_slope_with_log_volume": null, "hydrostatic_bulk_modulus_GPa": null}, "structure": {"cell": {"a": 4.206, "b": 5.996, "c": 12.635}, "sites": [["Co", "2a", 0, 0, 0], ["Ru", "2d", 0.5, 0, 0.5], ["Ru", "4i", 0, 0, 0.3329], ["Ru", "4j", 0.5, 0, 0.1609], ["Ga", "4h", 0, 0.2492, 0.5], ["Ga", "8l", 0, 0.2498, 0.1666]], "relaxed_in": "r²SCAN", "starting_structure": "a calculated one from the Alexandria database"}, "ground_state": {"method": "r²SCAN", "program": "dft", "energy_above_hull_meV_per_atom": 25, "magnetic_order": "antiferromagnetic"}, "notes_on_the_results": {"notes": ["Under pressure the cell's shape doesn't follow smoothly, so the numbers that follow may be far off, and don't count as results. With 2% less and more volume (steps of 0.02 in ln V), and the shape and atoms relaxed, in the same magnetic order, the pressure changes by +5.76 and −5.18 GPa, which is a bulk modulus of 273 GPa. Each 1% of volume changes a by 0.03%, b by 0.81% and c by 0.16%. The integral of the spin density's size, which is 0.17 μB per atom, changes by −3.59% when squeezed and by +3.14% when stretched, so d ln m/d ln V is 1.68.", "A small strain leads to a lower energy, so the structure may be unstable, and these results are for it with its symmetry kept."]}, "run_times": {"this_property": ["r²SCAN relaxation in a fixed cell, 9 runs (24 atoms, 288 k-points, spin-polarised): from 3.8 min (3 steps) to 13 min (6 steps) on 16 vCPUs (Intel Xeon), summing to 72 min."]}}